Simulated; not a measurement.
{"formula": "Li2CaMoCl8", "space_group": "P-1", "property": "effective masses", "method": {"name": "r²SCAN+U+rVV10 without spin–orbit coupling or phonons, as the bare bands' conductivity masses, averaged over each edge's carriers at 300 K", "program": "The DFT code and BoltzTraP2 26.3.1"}, "notes": ["A carrier's mass is the harmonic mean over directions.", "The distance to the next band is the least at one k-point, among the states within 0.1 eV of the edge.", "The moments are held in their order, which a real crystal may have lost at 300 K. Another order, even of nearly the same energy, can halve or double a heavy mass.", "Values are capped at 50 mₑ. A heavier mass is only rough, and the interpolation's noise can make it far too light.", "These masses can depend strongly on the U, and with the same U two codes differed by a quarter in one of our tests. Real carriers in such a crystal may hop as small polarons, which are left out.", "The remaining notes are on the crystal's structure and ground state.", "r²SCAN+U+rVV10 can choose the wrong magnetic order, or give one to a crystal that really has none."], "caution": "Some of these results are doubtful; see the notes after them.", "values": {"electron_mass_mₑ": 6.8, "electron_masses_by_direction_mₑ": {"at 5° from the normal to the bc plane": 2.8, "at 4° from b": 11, "normal to the ab plane": "over 50"}, "electron_density_of_states_mass_mₑ": 5.4, "effective_density_of_conduction_states_at_300_K_per_cm3": 3.2e+20, "distance_to_the_next_conduction_band_of_its_spin_eV": 1.24, "hole_mass_mₑ": 23, "hole_masses_by_direction_mₑ": {"at 5° from the normal to the bc plane": 9.6, "at 4° from b": 39, "normal to the ab plane": "over 50"}, "hole_density_of_states_mass_mₑ": 12, "effective_density_of_valence_states_at_300_K_per_cm3": 1.1e+21, "distance_to_the_next_valence_band_of_its_spin_eV": 0.18}, "structure": {"cell": {"a": 6.226, "b": 6.332, "c": 7.81, "alpha": 71.91, "beta": 89.01, "gamma": 78.59}, "sites": [["Li", "2i", 0.4545, 0.3474, 0.1854], ["Ca", "1a", 0, 0, 0], ["Mo", "1b", 0, 0, 0.5], ["Cl", "2i", 0.0893, 0.2586, 0.2114], ["Cl", "2i", 0.1222, 0.2242, 0.6586], ["Cl", "2i", 0.3569, 0.7755, 0.5277], ["Cl", "2i", 0.401, 0.7398, 0.0665]], "relaxed_in": "r²SCAN+U+rVV10 (U = 2.7 eV on Mo)", "starting_structure": "a calculated one from the Alexandria database"}, "ground_state": {"method": "r²SCAN+U+rVV10", "program": "dft", "energy_above_hull_meV_per_atom": 40, "magnetic_order": "antiferromagnetic", "kind_of_order_is_decided_in_this_method": false}, "notes_on_the_results": {"notes": ["Electrons: 2.84 mₑ at 5° from the normal to the bc plane, 11.0 at 4° from b and over 100000 normal to the ab plane, with a harmonic mean of 6.77. Their density-of-states mass, with all bands and valleys, is 5.44 mₑ. At the edge's own wavevector, the next band of its spin lies 1.29 eV higher. Among the states within 0.1 eV of the edge, that vertical distance falls to about 1.24 eV.", "Holes: 9.62 mₑ at 5° from the normal to the bc plane, 38.8 at 4° from b and 390 normal to the ab plane, with a harmonic mean of 22.7. Their density-of-states mass, with all bands and valleys, is 12.4 mₑ. At the edge's own wavevector, the next band of its spin lies 0.29 eV lower. Among the states within 0.1 eV of the edge, that vertical distance falls to about 0.18 eV.", "HSE06 puts a band edge in another valley, so the masses may differ from these.", "The magnetic cell is twice as large as the crystal's primitive cell. That folds the bands, so the next band can be the same one, brought from another wavevector.", "The remaining notes are on the crystal's structure and ground state.", "The magnetic order is undecided, since the lowest states are too close to rank with confidence.", "The gap depends on the order: in r²SCAN+U+rVV10 and on the same k-points, another state, with a net moment of 2.0 μB per formula unit, has a gap that is 0.07 eV narrower.", "The gap in r²SCAN+U+rVV10 may be too narrow, but a U on Mo or W can also open a gap in a crystal that is really a metal."], "on_the_method": {"known_error": "We have no test on magnets or on bands as narrow as its electrons' and holes', whose masses depend strongly on the functional and the U, and whose real carriers often hop as small polarons."}}, "run_times": {"this_property": ["r²SCAN+U+rVV10 single point with band energies, 5 runs (24 atoms, 72 k-points, spin-polarised): from 31 s (bands at 177 k-points) to 4.8 min (bands at 320 k-points) on 16 vCPUs, summing to 9.6 min.", "BoltzTraP2, band interpolation and Boltzmann transport (24 atoms, 12 bands, 189 irreducible k-points): 3 s on 4 vCPUs (Intel Xeon).", "Together these used 2.6 vCPU-hours."]}}